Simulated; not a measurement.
{"formula": "Cs2LiFe(CN)6", "space_group": "Fm-3m", "property": "magnetocrystalline anisotropy and orbital moments", "method": {"name": "r²SCAN with spin–orbit coupling, by second variation with a local stand-in for r²SCAN's exchange–correlation kernel in the spins' response", "program": "dft", "known_error": "Our tests hardly cover such a crystal, and so don't give its error."}, "notes": ["These values belong to the calculated collinear order, which may well not be the real one, and another order would have others.", "Orbital moments are means over a site's atoms, within atomic spheres, in second variation, and positive where parallel to the atom's spin.", "The finest k-mesh has 256 points, with 308 empty bands and a smearing of 0.05 eV.", "The anisotropy is for 0 K, and includes the dipolar energy. We haven't tested the orbital moments against measurements.", "The remaining notes are on the crystal's structure and ground state.", "r²SCAN can choose the wrong magnetic order, or give one to a crystal that really has none."], "caution": "Some of these results are doubtful; see the notes after them.", "structure": {"cell": {"a": 10.53}, "sites": [["Cs", "8c", 0.25, 0.25, 0.25], ["Li", "4a", 0, 0, 0], ["Fe", "4b", 0.5, 0.5, 0.5], ["C", "24e", 0.3189, 0, 0], ["N", "24e", 0.2084, 0, 0]], "relaxed_in": "r²SCAN", "starting_structure": "a measured one from the Crystallography Open Database"}, "values": {"anisotropy_constant_MJ_per_m3": 0.011, "anisotropy_energy_meV_per_magnetic_atom": 0.019, "easy_axis": "[1 1 −1]", "direction_is_clear_of_the_known_error": false, "orbital_moments_μB": {"spins along [1 1 −1]": {"Fe": 0.002}, "spins along [1 −1 0]": {"Fe": 0.033}}}, "ground_state": {"method": "r²SCAN", "program": "dft", "energy_above_hull_meV_per_atom": 117, "magnetic_order": "ferromagnetic", "kind_of_order_is_decided_in_this_method": false}, "notes_on_the_results": {"notes": ["These values may be far off, even in sign, since it is an insulator whose Fe has 3 of one spin's d orbitals, and 2 of the other's, over 80% full.", "Spin–orbit coupling is added to the collinear state by second variation. In r²SCAN the spin moments within atomic spheres are Fe 0.87 μB. Without spin–orbit coupling, and on a rough k-mesh, the gap is about 0.7 eV.", "The easy axis comes out as [1 1 −1]. Spins at right angles to it, along [1 −1 0], cost 0.0192 meV per magnetic atom more, so K = 0.0106 MJ/m³. K is less than semilocal functionals usually miss by in an insulator, so which direction is easier isn't settled. The order has less symmetry than the crystal, and these directions are for one of its domains.", "In meV per magnetic atom, the energy along [1 −1 0] less that along [1 1 −1] is made of +0.0192 from spin–orbit coupling in second variation and +0.0000 from the dipolar fields of every atom's moment, an anion's too (without a sample's shape). Half the change in each element's spin–orbit energy is Cs −0.0006, Li +0.0000, Fe +0.0153, C +0.0000, N −0.0012. That splits what two elements cause together equally between them, and would add up to the first part if second order were exact.", "The DFT code's own check of how the spins respond is poor here, so second variation may be far off a self-consistent result.", "The remaining notes are on the crystal's structure and ground state.", "Learned potentials relaxed some other structures of this formula and put them higher, and DFT didn't calculate them, so one may still be lower.", "The magnetic order is undecided, since the lowest states are too close to rank with confidence.", "The gap depends on the order: in r²SCAN and on the same k-points, another state, with opposed spins and no net moment, has a gap that is 0.13 eV wider.", "A distortion to a lower symmetry strains the crystal by up to 1.3% and shifts atoms by up to 0.03 Å, which is averaged out in the structure that is given.", "Without a U, the gap in r²SCAN of a compound with moments on an open d shell can be several times too narrow."]}, "run_times": {"this_property": ["r²SCAN single point with force-theorem magnetic anisotropy, 2 runs (32 atoms, 32 k-points, spin-polarised): 67 s and 2.5 min (256-point k-mesh for the non-self-consistent bands) on 16 vCPUs (AMD EPYC).", "pymatgen, Ewald sums of magnetic dipoles: 1 s on 4 vCPUs (Intel Xeon).", "Together these used 58 vCPU-minutes."]}}